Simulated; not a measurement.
{"material": "amorphous As₃₀Ge₂₄Te₂₆Se₂₀", "nominal_atomic_percent": {"As": 30.0, "Ge": 24.0, "Se": 20.0, "Te": 26.0}, "how_its_cells_were_made": "A learned potential (a NEP) cooled 6 melts of about 100 atoms (starting temperature 1200 K) at 0.7 K/ps, under 0.3 GPa, and another, PET-MAD, annealed them. VASP, in r²SCAN+rVV10 without spin, then relaxed each glass's atoms and volume at 0 K. The melts were cooled under a load, which was chosen to bring six trial glasses near their measured densities. So fast a quench leaves more disorder than a real glass has, and the composition may really crystallise or unmix.", "cell": "Number 2 of 6. One cell's values scatter about the glass's.", "atoms_in_the_cell": {"As": 30, "Ge": 24, "Se": 20, "Te": 26}, "structure": {"method": "A learned potential's quench, last relaxed in r²SCAN+rVV10 by our DFT code.", "cubic_cell_side_angstrom": 14.414, "positions_angstrom": {"As": [[1.54, 6.28, 1.2], [13.71, 1.42, 4.88], [5.98, 3.7, 3.36], [10.47, 1.37, 7.42], [10.33, 3.5, 6.18], [7.8, 12.63, 3.07], [4.78, 11.9, 11.59], [3.27, 13.8, 9.28], [11.44, 5.16, 14.1], [2.03, 10.98, 13.71], [7.02, 3.26, 5.58], [2.54, 2.95, 3.43], [1.48, 10.5, 5.09], [6.87, 3.64, 8.99], [7.89, 6.76, 7.18], [7.18, 13.4, 0.74], [0.57, 11.94, 1.17], [0.01, 14.06, 6.55], [3.96, 12.6, 13.78], [5.53, 11.5, 0.95], [12.17, 4.72, 7.29], [0.99, 12.61, 12.09], [12.31, 8.23, 6.56], [12.28, 11.34, 5.06], [11.27, 3.78, 10.4], [8.98, 4.71, 8.02], [3.75, 10.95, 4.19], [10.75, 7.13, 12.87], [3.44, 13.09, 5.41], [11.42, 9.05, 4.44]], "Ge": [[6.59, 0.86, 5.58], [11.76, 13.32, 11.4], [12.92, 1.09, 7.95], [0.85, 1.23, 2.95], [8.54, 11.46, 11.01], [0.88, 9.92, 2.72], [1.01, 4.92, 3.26], [10.46, 14.35, 5.4], [4.11, 4.96, 11.81], [5.69, 9.66, 12.08], [3.87, 7.47, 9.2], [13.23, 11.44, 11.98], [5.1, 9.6, 5.71], [7.59, 6.92, 4.7], [3.25, 2.97, 1.06], [8.06, 4.2, 2.16], [9.44, 3.82, 13.63], [1.83, 8.24, 6.15], [6.33, 2.28, 13.32], [0.22, 6.38, 9.59], [12.75, 5.92, 5.15], [4.71, 12.8, 7.5], [12.95, 8.11, 12.42], [9.36, 12.5, 14.39]], "Se": [[5.28, 10.53, 7.91], [4.07, 7.48, 5.97], [13.13, 10.51, 7.12], [13.99, 3.23, 7.76], [6.35, 9.51, 14.39], [8.5, 0.47, 4.02], [5.22, 1.65, 1.0], [13.12, 4.34, 3.28], [12.08, 0.13, 3.67], [10.1, 12.04, 5.84], [1.43, 8.49, 8.5], [0.88, 5.98, 5.56], [0.51, 6.87, 12.05], [4.36, 2.44, 11.89], [4.9, 0.07, 4.11], [5.67, 6.04, 3.56], [3.69, 5.3, 0.64], [7.12, 9.28, 4.46], [6.71, 14.19, 7.66], [9.66, 10.68, 12.94]], "Te": [[9.76, 8.59, 7.42], [9.52, 2.22, 1.26], [1.78, 1.97, 13.59], [10.03, 11.57, 2.29], [2.61, 5.0, 9.47], [7.59, 9.13, 10.35], [3.53, 8.28, 11.85], [2.88, 8.39, 1.97], [10.2, 12.73, 9.45], [9.14, 2.59, 11.36], [10.55, 6.34, 10.42], [13.39, 0.74, 10.48], [11.01, 14.36, 13.66], [12.52, 9.55, 10.32], [1.58, 11.86, 9.64], [5.03, 3.96, 7.08], [12.83, 3.7, 12.48], [13.9, 1.83, 0.85], [2.05, 1.02, 7.53], [7.17, 5.06, 14.22], [13.29, 8.24, 2.72], [6.38, 5.75, 10.47], [6.9, 13.42, 11.52], [13.0, 10.11, 14.21], [9.58, 6.08, 3.24], [2.3, 13.56, 2.33]]}}, "density": {"method": "The volume that VASP's r²SCAN+rVV10 gave after the learned potential's quench.", "known_error": "It was about 4% under the measured density in 32 chalcogenide glasses and films.", "g_per_cm3": 4.93}, "thermal_conductivity": {"method": "Calculated by the harmonic theory of Allen and Feldman, in r²SCAN+rVV10 without spin, by our plane-wave PAW DFT code. That relaxed the cell's atoms again at its volume, to 0.003 eV/Å, and found its force constants by perturbation theory, at 300 eV and Γ. They were interpolated to 4×4×4 wavevectors, with the long-ranged forces of the Born charges. A mode's diffusivity sums its couplings to the others by the heat flux, and we gave that sum's delta function a Gaussian's standard deviation of 0.39 meV, which is four spacings of the lower half of the modes. The modes have Bose–Einstein statistics, and the structure is frozen at every temperature. Anharmonicity, the long free paths of sound waves, any electrons' heat and a film's interfaces are left out.", "known_error": "It usually reads low, and it failed its check on changes. For about 35 chalcogenide glasses and films at room temperature, it gave a median of about 0.75 of the measured value, and 0.6 to 1.15 for eight in ten. Most bulk selenides read about 0.7, as did Ge₂Sb₂Te₅, the best-measured film, while one laboratory's films and two Te-rich glasses mostly read high. It followed the changes among bulk Ge–Ga–Se glasses, but among like tellurides it did worse than assuming none. Other temperatures are unchecked, and many such glasses soften or crystallise below 600 K.", "at_300_k_w_per_m_k": 0.148, "along_x_y_and_z_at_300_k_w_per_m_k": [0.153, 0.149, 0.141], "by_temperature_w_per_m_k": {"100 K": 0.135, "150 K": 0.143, "200 K": 0.146, "250 K": 0.147, "300 K": 0.148, "400 K": 0.149, "500 K": 0.149, "600 K": 0.149}}, "dielectric_response": {"method": "Perturbation theory in r²SCAN+rVV10 by our DFT code, on one shifted k-point, with the ions' part from the harmonic modes at Γ. One soft mode can dominate that part in a cell.", "known_error": "These weren't checked against measurements, and defect levels in a quenched cell's gap can inflate them. In 99 chalcogenide cells the electronic constant was a median 6% above that of a method in VASP, and the static one 9%. In this cell, the program warned that the k-points may be too few for this response.", "electronic_dielectric_constant": 12.0, "static_dielectric_constant": 16.1, "mean_born_charges_e": {"As": 0.31, "Ge": 2.12, "Se": -1.7, "Te": -1.02}}, "run_times": ["r²SCAN+rVV10 relaxation, perturbation theory with a field and Allen–Feldman sums in our DFT code (100 atoms): 1,110 s on 16 vCPUs (AMD EPYC)."]}